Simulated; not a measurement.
{"conductor": "RuAl (CsCl type)", "boundary": "Σ3 (111)[1-10] symmetric tilt boundary", "disorientation_deg": 60.0, "guest": "N as an interstitial", "series": ["The resistance that guests add to the Σ3 (111)[1-10] symmetric tilt boundary of RuAl (CsCl type)", "The resistance that N adds to conductors' grain boundaries"], "method": "Landauer transmission at zero bias between two semi-infinite perfect crystals, from plane-wave PAW DFT in our DFT code, in r²SCAN, PBEsol and LAK (the meta-GGA of Lebeda, Aschebrock and Kümmel), all on one structure. The junction's potential comes from a slab of 56 atoms, with about 15 Å or more of each crystal, k-points that span 38 Å or more, a Gaussian smearing of 0.1 eV and no search for lower electronic states. Each crystal's potential comes from a bulk run of its own. The plane waves fade out smoothly around 510 eV in r²SCAN, 480 eV in PBEsol and 570 eV in LAK. The conductance per area, G, is averaged over the electrons' energies at 300 K, with the atoms at rest, and is summed over 1,380 inequivalent k-points in r²SCAN, which the program refined. With G₁ and G₂ the perfect crystals' ballistic conductances, the specific resistance is 1/G − (1/G₁ + 1/G₂)/2, a formula that takes the arriving electrons' directions to be randomised. 1 fΩ m² is 10⁻¹⁵ Ω m². Those sizes and methods are of the cell with 6.49 guests per nm². The clean boundary has the same cutoffs, in its own repeat.", "structure_found_by": "The clean boundary is flat, ordered and at 0 K. 1,140 trials on interatomic potentials, ranked by the learned potential PET-MAD, proposed its forms, at the crystal's own composition. r²SCAN relaxed the best in a periodic bicrystal, whose boundaries are about 12 Å apart, and this is the lowest that ended soundly, or the simplest that ties with it. It was then set between two perfect crystals at r²SCAN's lattice, which were held at the offset of that bicrystal's grains, and r²SCAN relaxed the 19 Å between them again, in a slab with about 7 Å or more of each. At 1.62 guests per nm², a learned potential proposed the guest's sites, r²SCAN relaxed 4 of them, and the lowest sound one was taken. Each denser cell starts from that site in a smaller repeat, with no new search, so it needn't be the lowest form at its coverage, and whether it would form wasn't calculated. Every cell was relaxed as a bicrystal with guests at one of its two boundaries, whose grains could part and slide, and then between perfect crystals as the clean one was. The guests are an ordered array, and not a random one. The dilute guest had no moment over 0.1 μB, so no cell has spin.", "tests": "On 15 ordered grain boundaries in 11 conductors, 25 Å of each crystal in the slab changed the resistance by at most 0.5%. Relaxing a region about 10 Å thicker around each of those boundaries changed its resistance by at most 2%. As a second code, SIESTA with TBtrans repeated 200 of our smaller ordered boundaries in PBEsol, on the same structures and by the same formula. Of those, 95 had a guest, and 183 were drawn at random. It gave no result on 2 more. Our DFT code's whole resistance differed from SIESTA's by a median 1.3%, and by at most 20%. In seven null tests, in which the guest was the host's own atom in a shaken supercell, the resistance came within 1.5% of the clean boundary's, and our margin for a real change is twice that. Without the refined run, what the guests add in the main method moved by a median 0.2% of the clean boundary's resistance, and by at most 3%, in 51 cells of 19 cases. A null test at copper's coherent twin was then 3.6% off, so without that run the margin is 7% at a boundary that reflects under a tenth.", "lab_check": "We found no usable measurement of what a known amount of an impurity adds to a boundary's resistance. On elemental metals' clean boundaries this method missed its lab check, as in earlier studies, since real polycrystals resisted up to several times as much.", "the_dilute_site": {"about": "In r²SCAN, PBEsol and RPBE, on r²SCAN's structures, scaled to each method's lattice, at a fixed length and at 0 K. A negative energy favours the boundary over the guest's lowest such site in the bulk. In 20 tests, twice the area moved such an energy by about 0.04 eV on average (3 to 6% of the mean size), and by 0.2 eV at most. The lab check above isn't of these energies.", "sort": "an added atom", "distance_from_the_boundary's_plane_A": 1.11, "segregation_energy_eV": {"r²SCAN": 0.24, "PBEsol": 0.2, "RPBE": 0.16}}, "by_coverage": [{"guests_per_nm2": 1.62, "guests'_spacing_along_their_rows_and_between_those_A": [8.4, 7.3], "doubts": ["Some of these results are doubtful; see the notes after them."], "results": {"r²SCAN": {"specific_resistance_fOhm_m2": 1.33, "conductance_per_fOhm_m2": 0.4885, "perfect_crystal's_ballistic_conductance_per_fOhm_m2": 1.39, "percent_of_channels_reflected": 64.8, "program's_estimate_of_the_k_sum's_error_in_the_conductance_percent": 0.5}, "PBEsol": {"specific_resistance_fOhm_m2": 1.28, "conductance_per_fOhm_m2": 0.4997, "perfect_crystal's_ballistic_conductance_per_fOhm_m2": 1.38, "percent_of_channels_reflected": 63.9, "program's_estimate_of_the_k_sum's_error_in_the_conductance_percent": 0.8}, "LAK": {"specific_resistance_fOhm_m2": 1.37, "conductance_per_fOhm_m2": 0.4772, "perfect_crystal's_ballistic_conductance_per_fOhm_m2": 1.39, "percent_of_channels_reflected": 65.6, "program's_estimate_of_the_k_sum's_error_in_the_conductance_percent": 0.7}}, "clean_boundary's_specific_resistance_fOhm_m2": {"r²SCAN": 1.5, "PBEsol": 1.5, "LAK": 1.53}, "added_resistance_fOhm_m2": {"r²SCAN": -0.18, "PBEsol": -0.22, "LAK": -0.15}, "added_as_percent_of_the_clean": {"r²SCAN": -12, "PBEsol": -15, "LAK": -10}, "agreement": "All 3 methods with a value have it lower the resistance, by 10% to 15%.", "in_r²SCAN": {"guest's_neighbours_within_1.25_times_its_shortest_bonds_A": {"Al": [1.84, 1.85], "Ru": [2.02, 2.05, 2.05]}, "widening_over_the_clean_boundary_A": 0.1, "grains'_slide_from_the_start_A": 0.07, "largest_change_in_a_distance_under_3.5_A_from_the_start_A": 0.03, "guest's_Bader_charge_e": -1.74}, "notes_on_the_results": {"doubts": ["In r²SCAN and PBEsol and LAK this cell or the clean one lacks the second, refined self-consistent run, so their difference is less sure."]}}, {"guests_per_nm2": 3.24, "guests'_spacing_along_their_rows_and_between_those_A": [4.2, 7.3], "doubts": ["Some of these results are doubtful; see the notes after them."], "results": {"r²SCAN": {"specific_resistance_fOhm_m2": 1.37, "conductance_per_fOhm_m2": 0.4784, "perfect_crystal's_ballistic_conductance_per_fOhm_m2": 1.39, "percent_of_channels_reflected": 65.5, "program's_estimate_of_the_k_sum's_error_in_the_conductance_percent": 0.7}, "PBEsol": {"specific_resistance_fOhm_m2": 1.29, "conductance_per_fOhm_m2": 0.4978, "perfect_crystal's_ballistic_conductance_per_fOhm_m2": 1.39, "percent_of_channels_reflected": 64.1, "program's_estimate_of_the_k_sum's_error_in_the_conductance_percent": 0.7}, "LAK": {"specific_resistance_fOhm_m2": 1.47, "conductance_per_fOhm_m2": 0.4575, "perfect_crystal's_ballistic_conductance_per_fOhm_m2": 1.39, "percent_of_channels_reflected": 67.1, "program's_estimate_of_the_k_sum's_error_in_the_conductance_percent": 0.7}}, "clean_boundary's_specific_resistance_fOhm_m2": {"r²SCAN": 1.5, "PBEsol": 1.5, "LAK": 1.53}, "added_resistance_fOhm_m2": {"r²SCAN": -0.13, "PBEsol": -0.21, "LAK": -0.06}, "added_as_percent_of_the_clean": {"r²SCAN": -9, "PBEsol": -14, "LAK": -4}, "agreement": "All 3 methods with a value have it lower the resistance, by 4% to 14%.", "in_r²SCAN": {"guest's_neighbours_within_1.25_times_its_shortest_bonds_A": {"Al": [1.84, 1.85], "Ru": [2.02, 2.11, 2.12]}, "widening_over_the_clean_boundary_A": 0.2, "grains'_slide_from_the_start_A": 0.17, "largest_change_in_a_distance_under_3.5_A_from_the_start_A": 0.18, "guest's_Bader_charge_e": -1.77}, "notes_on_the_results": {"doubts": ["The methods differ by more than twofold on what the guest adds, so its size is unsettled.", "In r²SCAN and PBEsol and LAK this cell or the clean one lacks the second, refined self-consistent run, so their difference is less sure."]}}, {"guests_per_nm2": 6.49, "guests'_spacing_along_their_rows_and_between_those_A": [4.2, 3.7], "doubts": ["Some of these results are doubtful; see the notes after them."], "results": {"r²SCAN": {"specific_resistance_fOhm_m2": 1.78, "conductance_per_fOhm_m2": 0.4005, "perfect_crystal's_ballistic_conductance_per_fOhm_m2": 1.39, "percent_of_channels_reflected": 71.1, "program's_estimate_of_the_k_sum's_error_in_the_conductance_percent": 0.8}, "PBEsol": {"specific_resistance_fOhm_m2": 1.58, "conductance_per_fOhm_m2": 0.4338, "perfect_crystal's_ballistic_conductance_per_fOhm_m2": 1.39, "percent_of_channels_reflected": 68.7, "program's_estimate_of_the_k_sum's_error_in_the_conductance_percent": 0.8}, "LAK": {"specific_resistance_fOhm_m2": 2.0, "conductance_per_fOhm_m2": 0.368, "perfect_crystal's_ballistic_conductance_per_fOhm_m2": 1.39, "percent_of_channels_reflected": 73.4, "program's_estimate_of_the_k_sum's_error_in_the_conductance_percent": 0.8}}, "clean_boundary's_specific_resistance_fOhm_m2": {"r²SCAN": 1.5, "PBEsol": 1.5, "LAK": 1.53}, "added_resistance_fOhm_m2": {"r²SCAN": 0.27, "PBEsol": 0.09, "LAK": 0.47}, "added_as_percent_of_the_clean": {"r²SCAN": 18, "PBEsol": 6, "LAK": 31}, "agreement": "All 3 methods with a value have it raise the resistance, by 6% to 31%.", "in_r²SCAN": {"guest's_neighbours_within_1.25_times_its_shortest_bonds_A": {"Al": [1.87, 1.88], "Ru": [2.05, 2.12, 2.12]}, "widening_over_the_clean_boundary_A": 0.45, "grains'_slide_from_the_start_A": 0.21, "largest_change_in_a_distance_under_3.5_A_from_the_start_A": 0.27, "guest's_Bader_charge_e": -1.74}, "notes_on_the_results": {"doubts": ["The methods differ by more than twofold on what the guest adds, so its size is unsettled.", "In r²SCAN and PBEsol and LAK this cell or the clean one lacks the second, refined self-consistent run, so their difference is less sure."]}}], "the_boundary": {"about": "In r²SCAN, for the clean boundary in the periodic bicrystal. A bond joins unlike atoms within 3.23 Å. An atom is disturbed if its neighbours lie, as a root mean square, over a tenth of the shortest bond from their places in either grain.", "lattice_constants_A": [2.983, 2.983, 2.983], "energy_J_m2": 1.557, "excess_volume_A3_per_A2": 0.43, "repeat's_area_A2": 15.4, "the_boundary's_plane_is": "a mirror", "disturbed_atoms_per_nm2": 32.4, "net_bonds_missing_per_nm2": 13.0, "shortest_distances_A": {"bicrystal": {"Al–Al": 2.92, "Al–Ru": 2.49, "Ru–Ru": 2.32}, "bulk": {"Al–Al": 2.98, "Al–Ru": 2.58, "Ru–Ru": 2.98}}}, "structure_at_6.49_guests_per_nm2": {"guest's_place_among_the_atoms_between_counted_from_0": 10, "repeat_in_the_plane_A": [[4.2186, 0.0, 0.0], [2.1093, 3.6535, 0.0]], "lower_crystal": {"fills_the_heights_below_A": 3.204, "vectors_A": [[-2.1093, 3.6535, 0.0], [-4.2186, 0.0, 0.0], [-2.1093, 1.2178, 1.7223]], "atoms_A": [["Ru", 2.107, 0.022, 6.218], ["Al", 2.107, 0.022, 8.801]]}, "atoms_between_A": [["Al", 2.107, 0.021, 3.63], ["Ru", 2.107, 2.454, 4.491], ["Al", 4.217, 1.24, 5.371], ["Ru", 2.108, 0.025, 6.209], ["Al", 2.108, 2.462, 7.082], ["Ru", 4.217, 1.239, 7.971], ["Al", 2.108, 0.023, 8.748], ["Ru", 2.109, 2.42, 9.769], ["Al", 4.218, 1.239, 10.465], ["Ru", 4.219, 3.575, 11.473], ["N", 2.11, 3.386, 11.582], ["Al", 2.118, 2.204, 13.034], ["Ru", 4.226, 3.461, 14.031], ["Al", 4.226, 1.03, 14.885], ["Ru", 2.115, 2.258, 15.621], ["Al", 4.224, 3.474, 16.635], ["Ru", 4.224, 1.034, 17.432], ["Al", 2.115, 2.253, 18.269], ["Ru", 4.224, 3.471, 19.174], ["Al", 4.224, 1.035, 20.012], ["Ru", 2.114, 2.252, 20.88], ["Al", 4.224, 3.47, 21.753]], "upper_crystal": {"fills_the_heights_above_A": 22.173, "vectors_A": [[2.1093, -3.6535, 0.0], [4.2186, 0.0, 0.0], [2.1093, -1.2178, 1.7223]], "atoms_A": [["Ru", 2.114, -0.183, 19.159], ["Al", 2.114, -0.183, 21.743]]}}, "notes_on_the_results": {"doubts": ["In r²SCAN the guest hardly binds to this boundary, if at all, so it wouldn't gather there. Its site lies 1.1 Å from the plane."]}, "run_times": ["r²SCAN relaxation between two leads, in our DFT code, 2 runs (37 to 38 atoms): 12 to 66 s each on 16 vCPUs (AMD EPYC).", "r²SCAN relaxation of a bicrystal and its third vector, in our DFT code, 2 runs (112 to 113 atoms): 23 to 141 s each on 32 vCPUs (AMD EPYC, AMD EPYC 9755).", "r²SCAN relaxation between two leads, in our DFT code, 2 runs (75 to 145 atoms): 131 to 199 s each on 32 vCPUs (AMD EPYC, AMD EPYC 9755).", "r²SCAN transmission in our DFT code, 2 runs (111 to 217 atoms): 1,632 to 5,235 s each on 32 vCPUs (AMD EPYC, AMD EPYC 9755).", "PBEsol transmission in our DFT code, 2 runs (111 to 217 atoms): 568 to 2,758 s each on 32 vCPUs (AMD EPYC).", "LAK transmission in our DFT code, 2 runs (111 to 217 atoms): 2,350 to 3,234 s each on 32 vCPUs (AMD EPYC).", "r²SCAN transmission in our DFT code, 2 runs (55 to 56 atoms): 146 to 988 s each on 16 vCPUs (Intel Xeon 6975P-C).", "PBEsol transmission in our DFT code, 2 runs (55 to 56 atoms): 405 to 542 s each on 16 vCPUs (AMD EPYC, Intel Xeon).", "LAK transmission in our DFT code, 2 runs (55 to 56 atoms): 338 to 887 s each on 16 vCPUs (AMD EPYC, Intel Xeon).", "r²SCAN relaxation of a bicrystal and its third vector, in our DFT code, 4 runs (28 to 57 atoms): 7 to 98 s each on 16 vCPUs (AMD EPYC, Intel Xeon, Intel Xeon 6975P-C)."]}